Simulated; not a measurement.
{"formula": "NbMn2", "space_group": "Fd-3m", "property": "Bader charges", "method": {"name": "r²SCAN, with Bader's analysis of the density", "program": "our DFT code", "known_error": "In our tests on over 100 crystals, our DFT code's and VASP's mean charges of an element differed by 0.01 e in the median, and by about 0.3 e at most, in perchlorates, where our DFT code's match a calculation with all the electrons."}, "notes": ["A Bader charge is not an oxidation state: in a salt it's usually smaller, and in an alloy it also counts how the atoms share the space.", "Our own script averages the atoms' charges, and gives any maximum of the density on a bond between two like atoms of a non-metal or metalloid to those atoms.", "Electrons between the atoms, as in an electride, count as an atom's unless the density has a maximum there.", "The remaining notes are on the crystal's structure and ground state.", "r²SCAN can give a metal moments that are too large, or that the real one lacks, and can choose the wrong order."], "caution": "The crystal's structure or ground state is in some doubt; see the notes after the results.", "values": {"mean_charges_e": {"Nb": 0.62, "Mn": -0.31}, "mean_basin_volumes_Å3": {"Nb": 16.4, "Mn": 13.8}}, "structure": {"origin_choice": 2, "cell": {"a": 7.064}, "sites": [["Nb", "8a", 0.125, 0.125, 0.125], ["Mn", "16d", 0.5, 0.5, 0.5]], "relaxed_in": "r²SCAN", "starting_structure": "a calculated one from the Open Quantum Materials Database"}, "ground_state": {"method": "r²SCAN", "program": "our DFT code", "energy_above_hull_meV_per_atom": 55, "magnetic_order": "antiferromagnetic"}, "notes_on_the_results": {"notes": ["The remaining notes are on the crystal's structure and ground state.", "The crystal lies 55 meV per atom above another structure of this formula, one from the Materials Project in space group P6_3/mmc.", "In its magnetic order, a distortion shifts atoms by up to 0.05 Å, which is averaged out in the structure that is given."]}, "run_times": {"this_property": ["Our DFT code, r²SCAN single point with Bader charges (12 atoms, 500 k-points, spin-polarised): 30 s on 16 vCPUs (AMD EPYC)."]}}